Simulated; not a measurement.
{"formula": "Mg2Ir5GaB2", "space_group": "P4/mbm", "property": "orbital make-up of the electronic states", "method": {"name": "r²SCAN, with Löwdin's projections of the states", "program": "our DFT code", "known_error": "In our tests on 61 crystals, our DFT code and VASP agreed within 0.05 eV on a centre and 1 point on a share nine times in ten, but another choice of orbitals often changes a share by 10 to 60% of itself, and typically moves a centre by 0.1 eV, or by 0.3 for an early metal's d and 0.7 for a metal's p."}, "notes": ["Our DFT code projects the states on free atoms' orbitals, made orthogonal by Löwdin's method, and our own script averages over energy, so counts and shares are approximate.", "A shell's centre is the mean energy of the middle 80% of its filled states, over all its element's atoms, and its marks are the means around their 10% and 90% points. Its count includes its share of the bonds, so a formally empty shell has one too.", "Energies are from the Fermi level, and states are counted down to −12 eV, or −17 for Ga 4s, Ga 4p and B 2p. A shell may have gaps between its marks, so its centre is a mean and needn't be a level. Weight in a distant band can pull a mark far out, and the centre too.", "Densities of states are of both spins, and are converged to about 5%, except beside narrow peaks and in dips. Those at the Fermi level are averaged over about 0.1 eV, so beside a steep edge they take in its tail.", "The rest of the states lies in shells that aren't named, such as most elements' outer s, or in no orbital, as between the atoms. Most metals' empty p shells aren't projected on, so their neighbours' counts and shares take in part of that weight.", "These states are calculated without spin–orbit coupling, which would split Ir 5d."], "structure": {"cell": {"a": 9.399, "c": 2.926}, "sites": [["Mg", "4g", 0.1762, 0.6762, 0], ["Ir", "2c", 0, 0.5, 0.5], ["Ir", "8j", 0.0717, 0.2147, 0.5], ["Ga", "2a", 0, 0, 0], ["B", "4g", 0.3742, 0.8742, 0]], "relaxed_in": "r²SCAN", "starting_structure": "a calculated one from the Materials Project"}, "values": {"filled_shells": {"Ir 5d": {"electrons_per_atom": 8.1, "centre_eV": -3.14, "lower_mark_eV": -6.3, "upper_mark_eV": -0.9}, "Ga 4s": {"electrons_per_atom": 1.1, "centre_eV": -7.83, "lower_mark_eV": -10.2, "upper_mark_eV": -4.3}, "Ga 4p": {"electrons_per_atom": 2.5, "centre_eV": -4.3, "lower_mark_eV": -8.2, "upper_mark_eV": -1.1}, "B 2p": {"electrons_per_atom": 2.6, "centre_eV": -5.25, "lower_mark_eV": -7.8, "upper_mark_eV": -1.7}}, "states_at_the_fermi_level_per_eV_per_atom": 0.22, "mean_states_per_eV_per_atom_in_ranges_from_the_fermi_level": {"−1.5 to 0 eV": 0.68, "−0.3 to 0 eV": 0.27, "0 to 0.3 eV": 0.19, "0 to 1.5 eV": 0.18}, "shares_at_the_fermi_level_percent": {"Ir 5d": 59, "B 2p": 12, "Ga 4p": 7, "Ga 4s": 1, "the rest": 22}, "states_at_the_fermi_level_per_eV_per_atom_of_its_element": {"Ir 5d": 0.26, "Ga 4s": 0.012, "Ga 4p": 0.16, "B 2p": 0.13}}, "ground_state": {"method": "r²SCAN", "program": "our DFT code", "energy_above_hull_meV_per_atom": 0, "magnetic_order": "none"}, "notes_on_the_results": {"notes": ["Within 1.5 eV of the Fermi level the density of states, per eV and atom and averaged over about 0.1 eV, is highest (1.11) at the lower end of that range. Within 1.5 eV of the Fermi level it is lowest (0.12) at +0.55 eV."]}, "run_times": {"this_property": ["Our DFT code, r²SCAN single point with density of states (20 atoms, 192 k-points, 1,078-point k-mesh for the density of states): 32 s on 16 vCPUs (AMD EPYC)."]}}